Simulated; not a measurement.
{"formula": "Ba2Zn3Al4Sn", "space_group": "P-4m2", "property": "plasma frequency and Fermi velocity", "method": {"name": "r²SCAN", "program": "The DFT code and BoltzTraP2 26.3.1", "known_error": "In our tests on 28 metals, its plasma frequencies missed the measured ones by 13% in the median and were mostly too high, most of all in the magnets Fe and FeSn, at 1.7 and 2.6 times the measured."}, "notes": ["BoltzTraP2 interpolated the bands from 1440 irreducible k-points. The sums over the Fermi surface are at 300 K, without spin–orbit coupling. The plasma frequency is Drude's, unscreened. All electrons are taken to have one mean free path λ, which isn't calculated. Correlations that make electrons heavier are left out."], "structure": {"cell": {"a": 4.531, "c": 11.352}, "sites": [["Ba", "2g", 0, 0.5, 0.254], ["Zn", "1a", 0, 0, 0], ["Zn", "2g", 0, 0.5, 0.6262], ["Al", "1c", 0.5, 0.5, 0.5], ["Al", "1d", 0, 0, 0.5], ["Al", "2g", 0, 0.5, 0.8594], ["Sn", "1b", 0.5, 0.5, 0]], "relaxed_in": "r²SCAN", "starting_structure": "a calculated one from the Alexandria database"}, "values": {"plasma_frequency_eV": 4.16, "rms_fermi_velocity_1e5_m_per_s": 6.63, "resistivity_times_mean_free_path_1e-16_ohm_m2": 20.2, "lowest_plasma_frequency_eV": 2.83, "highest_plasma_frequency_eV": 4.69, "resistivity_times_mean_free_path_along_best_axis_1e-16_ohm_m2": 16.4, "resistivity_times_mean_free_path_along_worst_axis_1e-16_ohm_m2": 37.4}, "ground_state": {"method": "r²SCAN", "program": "dft", "energy_above_hull_meV_per_atom": 59, "magnetic_order": "none"}, "notes_on_the_results": {"notes": ["The plasma frequency is 4.69 eV in the ab plane and 2.83 along c, with a root mean square of 4.16. On their own k-mesh, these sums have 0.35 states per eV and atom at the Fermi level.", "The resistivity times λ is 16.4 × 10⁻¹⁶ Ω m² in the ab plane and 37.4 along c, with a harmonic mean of 20.2."]}, "run_times": {"this_property": ["r²SCAN single point with band energies (10 atoms, 196 k-points, bands at 42 k-points): 27 s on 4 vCPUs (AMD EPYC).", "r²SCAN single point with band energies, 8 runs (10 atoms, 196 k-points): from 8 s (bands at 93 k-points) to 45 s (bands at 1,440 k-points) on 16 vCPUs (AMD EPYC), summing to 2.7 min.", "BoltzTraP2, band interpolation and Boltzmann transport, 5 runs (10 atoms, 4 bands): from 5 s (42 irreducible k-points) to 20 s (1,440 irreducible k-points) on 4 vCPUs (AMD EPYC), summing to 42 s.", "Together these used 47 vCPU-minutes."]}}